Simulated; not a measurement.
{"formula": "CaCo2(PO4)2", "space_group": "P-1", "property": "Bader charges", "method": {"name": "r²SCAN+U (U = 2.3 eV on Co), with Bader's analysis of the density", "program": "our DFT code", "known_error": "In our tests on over 100 crystals, our DFT code's and VASP's mean charges of an element differed by 0.01 e in the median, and by about 0.3 e at most, in perchlorates, where our DFT code's match a calculation with all the electrons."}, "notes": ["Sites are numbered by element in the order of the structure's list, and are given only where an element's atoms differ by 0.05 e or more.", "A Bader charge is not an oxidation state: in a salt it's usually smaller, and in an alloy it also counts how the atoms share the space.", "Our own script averages the atoms' charges, and gives any maximum of the density on a bond between two like atoms of a non-metal or metalloid to those atoms.", "The remaining notes are on the crystal's structure and ground state.", "In our tests on oxides, the gap in r²SCAN with a U missed measured ones by 0.5 eV on average, and was about as often too wide as too narrow.", "r²SCAN+U can choose the wrong magnetic order, or give one to a crystal that really has none."], "values": {"mean_charges_e": {"Ca": 1.69, "Co": 1.43, "P": 3.87, "O": -1.54}, "charges_of_unlike_sites_e": {"O1": -1.54, "O2": -1.53, "O3": -1.57, "O4": -1.51, "O5": -1.57, "O6": -1.54, "O7": -1.51, "O8": -1.53}, "mean_basin_volumes_Å3": {"Ca": 12.1, "Co": 11.3, "P": 2.8, "O": 15.6}}, "structure": {"cell": {"a": 4.979, "b": 8.469, "c": 8.99, "alpha": 113.88, "beta": 102.62, "gamma": 94.56}, "sites": [["Ca", "2i", 0.2252, 0.2327, 0.0563], ["Co", "2i", 0.1582, 0.4203, 0.7153], ["Co", "2i", 0.3742, 0.1088, 0.4128], ["P", "2i", 0.1114, 0.7831, 0.696], ["P", "2i", 0.3149, 0.7059, 0.1772], ["O", "2i", 0.0073, 0.381, 0.2891], ["O", "2i", 0.0067, 0.3313, 0.8558], ["O", "2i", 0.0341, 0.9418, 0.8278], ["O", "2i", 0.0543, 0.2272, 0.4785], ["O", "2i", 0.3826, 0.7516, 0.0421], ["O", "2i", 0.4263, 0.7944, 0.71], ["O", "2i", 0.4353, 0.8667, 0.3549], ["O", "2i", 0.4345, 0.5499, 0.1948]], "relaxed_in": "r²SCAN+U (U = 2.3 eV on Co)", "starting_structure": "a guess, made by putting other elements into another crystal's structure, and relaxing or resizing it with learned potentials"}, "ground_state": {"method": "r²SCAN+U", "program": "our DFT code", "energy_above_hull_meV_per_atom": 0, "magnetic_order": "ferrimagnetic"}, "notes_on_the_results": {"notes": ["The remaining notes are on the crystal's structure and ground state.", "Its opposed Co moments are equal, as in an antiferromagnet, and it counts as ferrimagnetic only because no symmetry relates their sites."]}, "run_times": {"this_property": ["Our DFT code, r²SCAN+U single point with Bader charges (26 atoms, 128 k-points, spin-polarised): 97 s on 16 vCPUs (AMD EPYC)."]}}